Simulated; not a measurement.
{"formula": "HfP2O7", "space_group": "P-1", "property": "band gap", "method": {"name": "HSE06, without phonons or spin–orbit coupling, but for the values that name the coupling", "program": "dft"}, "notes": ["HSE06's band edges were sought on its k-mesh, at points where the ground state's bands lie at or near their edges, and where its own levels pointed to a narrower gap. So a place that symmetry doesn't fix is usually taken from those bands, and is only rough.", "The change that spin–orbit coupling makes to the gap is from HSE06 made self-consistent with it.", "Coordinates of k are in the reciprocal axes of the conventional cell."], "caution": "The crystal's structure or ground state is in some doubt; see the notes after the results.", "structure": {"cell": {"a": 5.045, "b": 7.144, "c": 8.434, "alpha": 91.81, "beta": 94.34, "gamma": 105.66}, "sites": [["Hf", "1a", 0, 0, 0], ["Hf", "1h", 0.5, 0.5, 0.5], ["P", "2i", 0.0013, 0.3663, 0.7399], ["P", "2i", 0.3718, 0.7477, 0.8115], ["O", "2i", 0.0833, 0.8064, 0.1585], ["O", "2i", 0.167, 0.3299, 0.6048], ["O", "2i", 0.1833, 0.8789, 0.8267], ["O", "2i", 0.2024, 0.5348, 0.8578], ["O", "2i", 0.2424, 0.5614, 0.3193], ["O", "2i", 0.3768, 0.1938, 0.0694], ["O", "2i", 0.4474, 0.7266, 0.6421]], "relaxed_in": "r²SCAN", "starting_structure": "a calculated one from the Materials Project"}, "values": {"band_gap_eV": 7.32, "gap_type": "indirect", "valence_top_at": "near k = (0.01, −0.26, 0.21)", "conduction_bottom_at": "zone-boundary point k = (0.5, −0.5, 0)", "least_direct_gap_eV": 7.47, "least_direct_gap_at": "zone-boundary point k = (0.5, −0.5, 0)", "band_gap_with_spin_orbit_eV": 7.27, "least_direct_gap_with_spin_orbit_eV": 7.43}, "ground_state": {"method": "r²SCAN", "program": "dft", "energy_above_hull_meV_per_atom": 17, "band_gap_eV": 6.06, "band_gap_with_spin_orbit_eV": 5.99, "magnetic_order": "none"}, "notes_on_the_results": {"notes": ["The remaining notes are on the crystal's structure and ground state.", "The crystal lies 17 meV per atom above another structure of this formula, one from the Materials Project in space group P2_1/c."], "on_the_method": {"known_error": "In our tests on 19 crystals other than halides to which it gave over 6 eV, HSE06 missed the measured gap, mostly an edge of absorption, by 0.65 eV on average, and was usually too narrow."}}, "run_times": {"this_property": ["HSE06 single point with band energies, 2 runs (20 atoms): 14 s (18 k-points, bands at 3 k-points) and 26 s (24 k-points, bands at 6 k-points) on 16 vCPUs (AMD EPYC).", "HSE06+SOC single point with band energies (20 atoms, 18 k-points, bands at 3 k-points): 82 s on 32 vCPUs (AMD EPYC).", "Together these used 54 vCPU-minutes."]}}